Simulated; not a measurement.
{"formula": "Sr3AlAs3", "space_group": "Cmce", "property": "surface energy and band edges", "of": {"face": "(1 0 0)", "termination": "2 Sr, with 2 As at 0.35 Å beneath it as cut"}, "method": {"name": "r²SCAN+rVV10 on a slab, with HSE06 for the band edges that are marked so", "program": "dft", "known_error": "In our tests on ten faces, ionisation energies were on average 0.4 eV off in HSE06 and 0.8 in r²SCAN, and up to 1.1 and 1.7 too low (MgO), and seven faces' affinities 0.3 and 0.4 eV off on average, and up to 0.9 and 1.2; the surface energy is untested."}, "notes": ["The cut breaks 9.6 Sr–As (3.15 Å) bonds per nm², for the two new faces together.", "The slab is bare and stoichiometric. A learned potential (PET-OMat) chose its cut and starting positions, from which r²SCAN+rVV10 relaxed it, with its middle held. A reconstruction may have been missed.", "The remaining notes are on the crystal's structure and ground state.", "The gap in r²SCAN+rVV10 is typically 20 to 30% too narrow, by our tests."], "caution": "The crystal's structure or ground state is in some doubt; see the notes after the results.", "values": {"surface_energy_J_per_m2": 0.59, "ionisation_energy_eV": 3.6, "electron_affinity_eV": 2.33, "ionisation_energy_hse06_eV": 3.74, "electron_affinity_hse06_eV": 2.16, "gap_at_face_eV": 1.27, "tensile_surface_stress_averaged_over_directions_N_per_m": 0.8, "outer_atoms_move_out_from_slab_middle_A": {"Sr": -0.09}}, "structure": {"cell": {"a": 19.129, "b": 6.564, "c": 12.688}, "sites": [["Sr", "8f", 0, 0.174, 0.1512], ["Sr", "16g", 0.1769, 0.1877, 0.8687], ["Al", "8d", 0.4153, 0, 0], ["As", "8f", 0, 0.2096, 0.3976], ["As", "16g", 0.1586, 0.2042, 0.6201]], "relaxed_in": "r²SCAN+rVV10", "starting_structure": "a measured one from the Crystallography Open Database", "slab": {"atoms": 84, "thickness_A": 28.7, "surface_cell": {"a": 6.56, "b": 12.69, "gamma": 90.0}}}, "ground_state": {"method": "r²SCAN+rVV10", "program": "dft", "energy_above_hull_meV_per_atom": 0, "magnetic_order": "none"}, "notes_on_the_results": {"notes": ["The remaining notes are on the crystal's structure and ground state.", "Learned potentials relaxed some other structures of this formula and put them higher, and DFT didn't calculate them, so one may still be lower."]}, "run_times": {"this_property": ["The learned potential PET-OMat, first guess at the structure, which DFT may not use (28 atoms): 9 s on 4 vCPUs (AMD EPYC).", "The learned potential PET-OMat, screening and relaxations of candidate slabs, 4 runs: from 75 s (at most 128 atoms, 1 face) to 7.2 min (at most 128 atoms, 13 faces) on 16 vCPUs (AMD EPYC), summing to 15 min.", "r²SCAN+rVV10 relaxation in a fixed cell (28 atoms, 9 k-points, cell with vacuum, 5 steps): 29 s on 16 vCPUs (AMD EPYC).", "r²SCAN+rVV10 relaxation in a fixed cell (56 atoms, 6 k-points, cell with vacuum, 4 steps): 4 s on one H100 GPU.", "r²SCAN+rVV10 single point, 4 runs: from 34 s (28 atoms, 24 k-points) to 3.6 min (56 atoms, 8 k-points, cell with vacuum) on 4 vCPUs, summing to 7.0 min.", "r²SCAN+rVV10 relaxation in a fixed cell, 3 runs (cell with vacuum): from 47 s (56 atoms, 9 k-points, 5 steps) to 65 s (84 atoms, 3 k-points, 4 steps) on 16 vCPUs (AMD EPYC), summing to 2.9 min.", "r²SCAN+rVV10 relaxation in a fixed cell (56 atoms, 3 k-points, cell with vacuum, 5 steps): 5 s on one H100 GPU.", "r²SCAN+rVV10 single point, 5 runs (cell with vacuum): from 23 s (56 atoms, 2 k-points) to 1.9 min (84 atoms, 8 k-points) on 16 vCPUs (AMD EPYC), summing to 4.9 min.", "r²SCAN+rVV10 single point, 3 runs: from 25 s (28 atoms, 4 k-points, cell with vacuum) to 3.6 min (28 atoms, 32 k-points) on 4 vCPUs (AMD EPYC), summing to 4.5 min.", "r²SCAN+rVV10 single point with band energies, 4 runs: from 14 s (28 atoms, 32 k-points, bands at 1 k-point) to 5.7 min (84 atoms, 8 k-points, bands at 17 k-points, cell with vacuum) on 16 vCPUs (AMD EPYC), summing to 9.6 min.", "r²SCAN+rVV10 single point with band energies (28 atoms, 12 k-points, bands at 1 k-point): 21 s on 4 vCPUs (AMD EPYC).", "HSE06 single point (28 atoms, 12 k-points): 23 s on 32 vCPUs (AMD EPYC).", "HSE06 single point, 3 runs (cell with vacuum): from 36 s (28 atoms, 4 k-points) to 86 s (56 atoms, 2 k-points) on 16 vCPUs (AMD EPYC), summing to 3.2 min.", "Together these used 11 vCPU-hours and 9 s of an H100.", "These runs were for 3 cuts of its faces together."]}}